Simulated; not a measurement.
{"formula": "Yb2Ga", "space_group": "Pnma", "property": "optical response and colour of a metal", "method": {"name": "r²SCAN", "program": "dft", "known_error": "In our tests on 21 metals, its reflectance near 633 nm missed the measured one by 4 percentage points in the median, but by 19 to 28 in copper, TiN and AuAl₂, and in an earlier test by 38 in VN."}, "notes": ["The spectrum is that of independent particles, without local fields or spin–orbit coupling. The free electrons' damping isn't calculated, but taken as 0.1 eV. The transitions between bands are smeared by 0.1 eV, and their lifetimes, which would smooth peaks and dips, are left out.", "A reflectance is a flat surface's at normal incidence, and the colour is that of its mirror reflection in daylight. They and ε are means over polarisations. The film is free-standing and has that mean ε, and the sunlight is AM1.5G. The sphere is far smaller than the wavelength, and a value for a range is a mean over photon energy.", "Correlation, which makes the electrons of a narrow f band heavier, is left out, so the real plasma energies are probably lower. r²SCAN misplaces the f levels of Yb, so the transitions from or to them are unreliable.", "The lowest plasmon is taken as the first energy at which ε₁ rises through zero with an ε₂ under 2, or under 5 if that zero is sharp. The strongest peak of energy loss can lie far higher. Over 8 eV ε₁ often grazes zero, so the plasmon can be many eV wide, and another zero could have counted. Its energy hasn't been tested against measurement.", "The remaining notes are on the crystal's structure and ground state.", "r²SCAN binds trivalent Yb too weakly, by about 0.6 eV for each Yb atom beyond its usual error, and divalent YbCl₂ by 0.4, in our tests against measurement. It also puts Yb's filled 4f levels too high, which narrows the gap of a compound of divalent Yb or closes it."], "caution": "The crystal's structure or ground state is in some doubt; see the notes after the results.", "values": {"unscreened_plasma_energy_of_free_electrons_eV": 1.58, "least_unscreened_plasma_energy_over_polarisations_eV": 1.34, "polarisation_of_plasmon_and_onset": "along b", "lowest_plasmon_eV": 12.28, "interband_onset_eV": null, "reflectance_percent": {"450 nm": 55, "550 nm": 55, "633 nm": 53, "650 nm": 53}, "permittivity_at_633_nm": {"ε1": 0.2, "ε2": 20}, "interband_ε2": {"0.5 eV": 57, "0.75 eV": 31, "1 eV": 27, "1.25 eV": 28, "1.5 eV": 22, "2 eV": 20, "3 eV": 9.7, "5 eV": 5.8}, "colour_CIELAB": {"L*": 79, "a*": -1, "b*": 0, "C*": 2}, "sunlight_absorbed_by_an_opaque_piece_percent": 44, "daylight_through_a_10_nm_film_percent": 24, "width_of_hyperbolic_range_eV": 0.0, "absorption_of_a_small_sphere_in_water_um2_per_um3": {"400 to 700 nm": 19, "700 to 1350 nm": 5.8}, "mean_interband_ε2_from_800_to_2500_nm": 30}, "structure": {"cell": {"a": 6.876, "b": 4.927, "c": 9.181}, "sites": [["Yb", "4c", 0.026, 0.25, 0.195], ["Yb", "4c", 0.1683, 0.25, 0.5716], ["Ga", "4c", 0.231, 0.25, 0.8935]], "relaxed_in": "r²SCAN", "starting_structure": "a calculated one from the Materials Project"}, "ground_state": {"method": "r²SCAN", "program": "dft", "energy_above_hull_meV_per_atom": 0, "magnetic_order": "none"}, "notes_on_the_results": {"notes": ["The free electrons' plasma energy is 1.58 eV (1.3 along a, 1.9 along b and 1.5 along c). The plasmon is given for light polarised along b, where the crystal conducts best. That polarisation's ε₁ first rises through zero at 1.15 eV, but with an ε₂ of 23 that is too damped to count as a plasmon. The lowest zero that is sharp, or has little loss, is the plasmon at 12.28 eV.", "For light polarised along b, the ε₂ of the transitions between bands is already over 1 at 0.3 eV, the lowest energy that is looked at, so no onset is given. A clear window, in which it stays under 1 just above the plasmon, is looked for only where the plasmon lies under 5 eV.", "At 633 nm, by axis, ε is 1.2 + 22i along a, 0.55 + 17i along b and −1.2 + 22i along c. Depending on the polarisation, it reflects 54% along a, 50% along b and 56% along c, a contrast of 6 points.", "The absorption of a small sphere of it in water has no strong, clear peak between 0.5 and 5 eV, but rises to 89 μm² per μm³ by 5 eV. The sphere's plasmon needs ε₁ near −3.5 and a small ε₂.", "From 3.52 eV to 4.01 eV, ε₁ is negative for one polarisation and positive for another, and that is the widest of several such stretches. But to count as hyperbolic it has to be larger in size than ε₂ in both, and no such range is 0.05 eV wide. Within that stretch it comes nearest at 3.64 eV, where ε is −2.3 + 7.0i along a, 0.38 + 7.3i along b and −1.9 + 5.5i along c.", "The remaining notes are on the crystal's structure and ground state.", "Spin–orbit coupling takes the ground state's density of states at the Fermi level from 1.62 to 3.55 per eV per atom. So large a change may come from a sharp peak, and is then unreliable."]}, "run_times": {"this_property": ["r²SCAN single point with independent-particle optics (12 atoms, 200 k-points, 100-point k-mesh for the optics, 250 bands, k·p interpolation between the k-points): 3.4 min on 4 vCPUs (AMD EPYC)."]}}